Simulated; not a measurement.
{"fragment": "Me-amd", "formula": "C4H9N2", "covered_by": "B*, 32 in the cell, or 23.6 a nm²", "abbreviations": {"Me-amd": "N,N'-dimethylacetamidinate, C4H9N2"}, "face": "Ru(10-15)", "about": "Part of a network of reactions for the thermal atomic layer deposition of Ru on itself. The slab was cut from the crystal at rev-vdW-DF2's lattice (a = 2.711, c = 4.276 Å), and is 7.2 Å thick, with its lowest 50% of atoms held. It has narrow (0001) terraces, between steps of both close-packed sorts. In rev-vdW-DF2's tests of this slab with Cl, CO and an adatom, a finer k-mesh than the energies' moved an energy of adsorption by up to 0.01 eV (0.6%), a wider cell (where the site was the same) by 0.01 eV (0.6%), and more held layers by 0.13 eV (7.0%), where the percentages are of those energies' mean size.", "method": "Plane-wave PAW DFT in our DFT code. rev-vdW-DF2 made the structures and vibrations, from starts that learned potentials proposed, and r²SCAN+rVV10, optB88-vdW and RPBE are single points on those structures. optB88-vdW is close kin to rev-vdW-DF2, so their agreement shows little. RPBE has no dispersion, so it binds large fragments too weakly, to the slab and to each other. A star marks what is adsorbed. Energies are electronic, with no zero-point energy unless they say so. PET-MAD ran with D3 dispersion. The slab is Ru80, with its lowest 40 atoms held, in a cell of 1.35 nm² by 27.5 Å, with a dipole correction. Its k-mesh is 2×2 shifted for structures and 3×3 for energies, which are extrapolated from a Gaussian smearing of 0.2 eV. Each energy had a search for lower electronic states. rev-vdW-DF2's also tested for a magnet, and the other methods have spin only where it found one. In a bond or a structure the slab's atoms are marked (s) and the layer's (l), and z is from the slab's highest atom under the layer alone. Atoms count as bonded within 1.22 times the sum of their covalent radii plus 0.1 Å, and hollows of different stacking aren't told apart. Wavenumbers are with the slab held still, so by the reduced mass the stretch of a bond to one of its atoms is too low, by up to about half where that atom is much the lighter. The layer is held still too, so the stretch of a heavy atom's bond to one of its light atoms can be several times too low. The layer serves as the surface. Its atoms stay near their places in the lowest arrangement found in which all touch the slab, and none of the slab's moves by over about 1.8 Å. Each energy is taken against that layer alone. Whatever the equation names is added to the whole layer. Whether such a layer would form, or last at a process's temperature, isn't tested here.", "the_layer_alone_in_rev-vdW-DF2": {"copies_by_their_bonds": {"B to 2 Ru": 10, "B to 3 Ru": 10, "B to 4 Ru": 4, "B to 6 Ru": 3, "B to 5 Ru": 3, "B to 1 Ru": 1, "B to 7 Ru": 1}, "contacts_of_bonding_length_between_copies": {"B–B": 46}, "copies_under_a_slab_atom": 3, "it_rebuilds_the_face": "It moves atoms of the slab by up to about 1.6 Å."}, "known_errors": ["Against 9 binding energies of H, O and small molecules on Ru, Rh and Ir, derived from measurements, the mean absolute error was 0.33 eV (29% of the mean size) in rev-vdW-DF2, 0.49 (43%) in r²SCAN+rVV10, 0.33 (29%) in optB88-vdW and 0.29 (25%) in RPBE. In rev-vdW-DF2, all of them were too strong. RPBE's error is mostly that of NH₃ and two alkanes, which it binds too weakly or not at all. In rev-vdW-DF2, 7 differences between them of over 0.2 eV (0.61 on average) were 25% off, and 100% had the right sign. So rev-vdW-DF2 missed our pass mark (0.2 eV and 25%, with differences under 50% off and 85% right in sign). Trends between faces are barely tested. No measured case had a halogen, a precursor or a large ligand, or was on Mo or a compound.", "That check is of clean faces. Among spectators only two values were checked, water's binding among O on Ru and CO's barrier to burning among O on Rh (with 0.44 of a layer, against the measured 0.5), and the mean absolute error was 0.18 eV (20% of the mean size) in rev-vdW-DF2, 0.33 (37%) in r²SCAN+rVV10, 0.18 (21%) in optB88-vdW and 0.27 (30%) in RPBE. These are too few for a pass.", "A lower arrangement may exist. A fragment that is no step's reactant has seldom had such a start.", "Of 161 random states and tops on covered faces, a search twice as long from another seed found one lower by over 0.1 eV for 29 (18%), by 1.12 eV at most, and only a higher one for 25. It found one for 1 of the 2 that had none.", "In 14 random cases with no spin in the narrower cells, VASP's r²SCAN+rVV10 gave the saddles' heights over their two ends within 0.008 eV of this program's on average (1.0% of their mean size), and 0.04 eV at worst."], "search": "The learned potential PET-MAD relaxed 112 starts, and then 96 changes to the lowest. Another learned potential relaxed the lowest again, with more starts. DFT relaxed 5 of the proposed structures.", "reaction": "4 CH4(g) + 2 NH3(g) → Me-amd* + 6.5 H2(g)", "its_energy_eV": {"covered": {"rev-vdW-DF2": 1.11, "r²SCAN+rVV10": 1.64, "optB88-vdW": 0.98, "RPBE": 2.99, "range": "2.01 eV, 120% of their mean size (0.66 eV without RPBE)", "signs": "agree"}, "clean": {"rev-vdW-DF2": 1.92, "r²SCAN+rVV10": 2.23, "optB88-vdW": 1.81, "RPBE": 4.03}}, "rise_from_the_clean_face_eV": {"rev-vdW-DF2": -0.81, "r²SCAN+rVV10": -0.59, "optB88-vdW": -0.84, "RPBE": -1.04, "range": "0.45 eV, 55% of their mean size (0.25 eV without RPBE)", "signs": "agree"}, "in_rev-vdW-DF2": {"bonded": "N to 1 B (×2)", "bonded_on_the_clean_face": "N to 1 Ru (×2)", "bonds_to_the_slab_Å": {"N5–B(l)": [1.51], "N11–B(l)": [1.51]}, "own_bonds_Å": {"C1–N5": 1.46, "N5–C6": 1.33, "C6–C7": 1.49, "C6–N11": 1.34, "N11–C12": 1.46}, "bader_charge_e": -0.73, "bader_charges_e": {"C1": 0.34, "N5": -1.38, "C6": 1.01, "C7": 0.03, "N11": -1.37, "C12": 0.33}, "work_function_eV": {"the_layer_alone": 5.26, "with_it": 3.75}, "structure_Å": "C1 0.00 0.00 3.11; H2 -0.01 -0.76 2.31; H3 -0.66 -0.34 3.92; H4 1.03 0.09 3.48; N5 -0.47 1.26 2.54; C6 -0.76 2.34 3.27; C7 -0.65 2.38 4.75; H8 -0.30 3.36 5.09; H9 -1.64 2.20 5.22; H10 0.04 1.61 5.11; N11 -1.17 3.40 2.55; C12 -1.71 4.59 3.19; H13 -2.33 5.13 2.46; H14 -2.36 4.32 4.04; H15 -0.92 5.27 3.53; B(l) -0.69 1.46 1.06; B(l) -1.12 3.17 1.06"}, "doubts": ["Some of these results are doubtful; see the notes after them."], "notes_on_the_results": {"doubts": ["Me-amd* moves an atom of the slab or the layer by 1.23 Å, so it doesn't simply lie on the face as that was cut."]}, "run_times": ["a search for a fragment's layers with the learned potential PET-MAD (112 atoms): 5,247 s on 16 vCPUs (AMD EPYC).", "anneals by molecular dynamics, and relaxations with a learned potential, and not DFT (112 atoms): 122 s on one shared H100.", "relaxations with a learned potential, and not DFT, 2 runs (112 to 127 atoms): 3 to 40 s each on one shared H100.", "rev-vdW-DF2 relaxation of a slab in our DFT code, 10 runs (112 to 127 atoms): 165 to 934 s each on 16 vCPUs (AMD EPYC, Intel Xeon).", "rev-vdW-DF2 single point on a slab in our DFT code, with a search for lower electronic states, 4 runs (112 to 127 atoms): 61 to 1,434 s each on 16 vCPUs (AMD EPYC, Intel Xeon).", "a search for a fragment's poses with the learned potential PET-MAD (127 atoms): 1,741 s on 16 vCPUs (AMD EPYC).", "r²SCAN+rVV10 single point on a slab in our DFT code, with a search for lower electronic states, 2 runs (112 to 127 atoms): 367 to 1,334 s each on 16 vCPUs (AMD EPYC, Intel Xeon).", "optB88-vdW single point on a slab in our DFT code, with a search for lower electronic states, 2 runs (112 to 127 atoms): 138 to 237 s each on 16 vCPUs (Intel Xeon).", "RPBE single point on a slab in our DFT code, with a search for lower electronic states, 2 runs (112 to 127 atoms): 81 to 108 s each on 16 vCPUs (AMD EPYC).", "rev-vdW-DF2 force constants of an adsorbate by finite differences in our DFT code, 3 runs (127 atoms): 998 to 2,672 s each on 16 vCPUs (AMD EPYC, Intel Xeon)."]}